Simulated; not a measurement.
{"formula": "InGeO3", "space_group": "P-31m", "property": "refractive index and optical absorption", "method": {"name": "r²SCAN by independent particles, moved to HSE06's gap, without excitons, local fields, phonons or spin–orbit coupling", "program": "dft", "known_error": "In our tests on 54 crystals with direct gaps over 1.2 eV, it missed the refractive index measured below the gap by 3% on average, while Abbe numbers were about a quarter too high, and absorption near the edge was often only half the measured."}, "notes": ["The onsets share the error of HSE06's gap. In our tests on 31 oxides and halides of Zn, Cd, Ga, In, Ge, Sn or Sb, HSE06's gap was nearly always narrower than the measured one, by 0.55 eV on average.", "The remaining notes are on the crystal's structure and ground state.", "The gap of an oxide of Zn, Cd, In or tetravalent Sn in r²SCAN is often half the real one."], "values": {"refractive_index_at_long_wavelengths": 1.9, "electronic_permittivity": 3.62, "refractive_index_at_589_nm": 1.96, "refractive_index_at_589_nm_by_polarisation": {"across c": 1.92, "along c": 2.03}, "birefringence_at_long_wavelengths": 0.056, "birefringence_at_589_nm": 0.105, "abbe_number": 19, "onset_of_direct_absorption_at_1_per_μm_eV": 3.05, "onset_above_band_gap_eV": 0.32, "onset_of_direct_absorption_at_10_per_μm_eV": 4.39, "direct_absorption_at_589_nm_per_μm": 0, "efficiency_of_an_ideal_solar_cell_0.5_μm_thick_by_direct_absorption_percent": 3.4}, "structure": {"cell": {"a": 5.316, "c": 5.959}, "sites": [["In", "2c", "1/3", "2/3", 0], ["Ge", "2e", 0, 0, 0.2967], ["O", "6k", 0.317, 0, 0.1973]], "relaxed_in": "r²SCAN", "starting_structure": "a calculated one from the Alexandria database"}, "ground_state": {"method": "r²SCAN", "program": "dft", "energy_above_hull_meV_per_atom": 82, "magnetic_order": "none"}, "notes_on_the_results": {"notes": ["Every transition is moved up by 0.81 eV, which makes the least direct gap 3.03 eV, as in HSE06. The band gap in HSE06 is 2.74 eV, and without phonons nothing is absorbed between the two.", "The transition across r²SCAN's least direct gap, at A, is allowed: its Kane energy 2|p|²/m is 3.31 eV, as a mean over polarisations (0.00 across c and 9.9 along c).", "Some polarisation reaches 1 per μm at 3.03 eV, and at 4.03 eV all of them do, a spread of 1.00 eV. By axis, it is first reached at 4.03 eV across c and 3.03 eV along c.", "Up to 10 eV, the mean ε₂, smoothed, has peaks of 2.0 at 5.1 eV, 2.9 at 6.7 eV, 3.3 at 7.9 eV and 3.8 at 9.8 eV.", "Sunlight (AM1.5G) offers 3.6 mA/cm² above the band gap of 2.74 eV, of which a film 500 nm thick on a mirror, with no reflection at its front, absorbs 1.5 by direct transitions. With only the radiative loss of a perfect absorber with that gap, a film's efficiency would be 3.4%."]}, "run_times": {"this_property": ["HSE06 single point with band energies (10 atoms, 81 k-points, bands at 2 k-points): 16 s on 16 vCPUs (AMD EPYC).", "r²SCAN single point with independent-particle optics, 2 runs (10 atoms, 150 k-points): 8 s (1 k-point for the optics, 16 empty bands) and 6.6 min (32 empty bands) on 4 vCPUs (AMD EPYC).", "Together these used 31 vCPU-minutes."]}}